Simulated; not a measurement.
{"formula": "NaTlTiF6", "space_group": "P312", "property": "orbital make-up of the electronic states", "method": {"name": "r²SCAN, with Löwdin's projections of the states", "program": "our DFT code", "known_error": "In our tests on 61 crystals, our DFT code and VASP agreed within 0.05 eV on a centre and 1 point on a share nine times in ten, but another choice of orbitals often changes a share by 10 to 60% of itself, and typically moves a centre by 0.1 eV, or by 0.3 for an early metal's d and 0.7 for a metal's p."}, "notes": ["Our DFT code projects the states on free atoms' orbitals, made orthogonal by Löwdin's method, and our own script averages over energy, so counts and shares are approximate.", "A shell's centre is the mean energy of the middle 80% of its filled states, over all its element's atoms, and its marks are the means around their 10% and 90% points. Its count includes its share of the bonds, so a formally empty shell has one too.", "What a shell has below the lowest energy that is counted, as in the 2s bands of N, O and F, is left out, so its count can be short.", "Energies are from the valence-band top, and states are counted down to −12 eV, or −17 for Tl 6s. A shell may have gaps between its marks, so its centre is a mean and needn't be a level. Weight in a distant band can pull a mark far out, and the centre too.", "The shares of the highest filled and the lowest empty state are means over any states that are degenerate with them. Those within 0.3 eV can differ, since a flatter band nearby can outweigh that state.", "The rest of the states lies in shells that aren't named, such as most elements' outer s, or in no orbital, as between the atoms. Most metals' empty p shells aren't projected on, so their neighbours' counts and shares take in part of that weight.", "These states are calculated without spin–orbit coupling, which would split Tl 6p.", "The remaining notes are on the crystal's structure and ground state.", "The gap of a halide in r²SCAN is typically 25 to 35% too narrow, by our tests."], "values": {"filled_shells": {"Tl 6s": {"electrons_per_atom": 1.9, "centre_eV": -1.28, "lower_mark_eV": -4.4, "upper_mark_eV": -0.2}, "Tl 6p": {"electrons_per_atom": 0.3, "centre_eV": -3.15, "lower_mark_eV": -4.2, "upper_mark_eV": -2.1}, "Ti 3d": {"electrons_per_atom": 1.7, "centre_eV": -3.97, "lower_mark_eV": -4.4, "upper_mark_eV": -3.3}, "F 2p": {"electrons_per_atom": 5.6, "centre_eV": -2.8, "lower_mark_eV": -4.1, "upper_mark_eV": -1.8}}, "shares_within_0.3_eV_of_the_valence_band_top_percent": {"Tl 6s": 60, "F 2p": 36, "Ti 3d": 2, "the rest": 2}, "shares_within_0.3_eV_of_the_conduction_band_bottom_percent": {"Ti 3d": 81, "F 2p": 15, "Tl 6p": 1, "the rest": 2}, "shares_of_the_highest_filled_state_percent": {"Tl 6s": 56, "F 2p": 43, "the rest": 1}, "shares_of_the_lowest_empty_state_percent": {"Ti 3d": 81, "F 2p": 12, "Tl 6p": 5, "the rest": 2}}, "structure": {"cell": {"a": 5.678, "c": 5.662}, "sites": [["Na", "1a", 0, 0, 0], ["Tl", "1d", "1/3", "2/3", 0.5], ["Ti", "1e", "2/3", "1/3", 0], ["F", "6l", 0.3855, 0.0726, 0.811]], "relaxed_in": "r²SCAN", "starting_structure": "a calculated one from the Alexandria database"}, "ground_state": {"method": "r²SCAN", "program": "our DFT code", "energy_above_hull_meV_per_atom": 22, "magnetic_order": "none"}, "run_times": {"this_property": ["Our DFT code, r²SCAN single point with density of states (9 atoms, 5×5×5 k-mesh, 1,210-point k-mesh for the density of states): 15 s on 16 vCPUs (AMD EPYC)."]}}